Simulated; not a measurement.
{"formula": "CsIn2PuCl6", "space_group": "C2", "property": "electric field gradients and quadrupole couplings", "method": {"name": "r²SCAN+U (U = 1 eV on Pu)", "program": "dft", "known_error": "In our tests on 74 crystals, none a known magnet or with a U, 83 quadrupole couplings lay typically 10% from the measured ones, but small ones can be far off, and in four salts with nearly degenerate d orbitals Fe's Mössbauer splittings were mostly 1.6 to 3 times too large."}, "notes": ["The gradients are for atoms at rest. Vzz is the tensor's principal value of largest size. A coupling is the size of eQVzz/h, for the isotope's tabulated quadrupole moment Q (Stone, IAEA, INDC(NDS)-0833, 2021). A site's number counts its element's sites in the structure's order.", "Spin–orbit coupling is left out, which can move the gradients at and beside In and Pu. In our tests it moved some heavy elements' by next to nothing, and Bi's in Bi₂Se₃ by over half.", "The gradients are those of the magnetic state, whose order, uneven filling of the orbitals or slight distortion can give a site a gradient or an asymmetry that the structure's symmetry forbids. Where it makes a site's atoms differ, the largest is given. An NQR line leaves out the hyperfine field of that order, which would split it.", "The remaining notes are on the crystal's structure and ground state.", "With spin–orbit coupling a gap in r²SCAN+U is usually too narrow, so it needn't be nearer the real one than the gap without.", "r²SCAN+U can choose the wrong magnetic order, or give one to a crystal that really has none."], "caution": "Some of these results are doubtful; see the notes after them.", "structure": {"cell": {"a": 12.734, "b": 7.685, "c": 8.627, "beta": 115.52}, "sites": [["Cs", "2a", 0, 0, 0], ["In", "4c", 0.2236, 0.9455, 0.6919], ["Pu", "2b", 0, 0.5214, 0.5], ["Cl", "4c", 0.0865, 0.2812, 0.3549], ["Cl", "4c", 0.0952, 0.7753, 0.3767], ["Cl", "4c", 0.1972, 0.5846, 0.7967]], "relaxed_in": "r²SCAN+U (U = 1 eV on Pu)", "starting_structure": "a calculated one from the Alexandria database"}, "values": {"sites": {"Cs": {"Vzz_1e21_V_per_m2": -8.3, "asymmetry": 0.01, "isotope": "133Cs", "quadrupole_coupling_size_MHz": 0.689, "highest_NQR_line_MHz": 0.148}, "In": {"Vzz_1e21_V_per_m2": -7.32, "asymmetry": 0.1, "isotope": "115In", "quadrupole_coupling_size_MHz": 137, "highest_NQR_line_MHz": 22.7}, "Pu": {"Vzz_1e21_V_per_m2": null}, "Cl1": {"Vzz_1e21_V_per_m2": -3.65, "asymmetry": 0.83, "Vzz_axis": "at 83° to its shortest bond (to Pu)", "isotope": "35Cl", "quadrupole_coupling_size_MHz": 7.22, "highest_NQR_line_MHz": 4.0}, "Cl2": {"Vzz_1e21_V_per_m2": -3.78, "asymmetry": 0.47, "Vzz_axis": "at 89° to its shortest bond (to Pu)", "isotope": "35Cl", "quadrupole_coupling_size_MHz": 7.47, "highest_NQR_line_MHz": 3.87}, "Cl3": {"Vzz_1e21_V_per_m2": -3.59, "asymmetry": 0.17, "Vzz_axis": "at 87° to its shortest bond (to Pu)", "isotope": "35Cl", "quadrupole_coupling_size_MHz": 7.1, "highest_NQR_line_MHz": 3.57}}}, "ground_state": {"method": "r²SCAN+U", "program": "dft", "energy_above_hull_meV_per_atom": 40, "magnetic_order": "ferromagnetic", "kind_of_order_is_decided_in_this_method": false}, "notes_on_the_results": {"notes": ["In 10²¹ V/m², Vzz comes out as +7.11 (asymmetry 0.01) at Pu. That isn't given as a value, since the f shell may be partly filled, and this calculation can't be relied on for which of its orbitals are filled.", "By Löwdin's projections, Cl1's p orbital along the axis of Vzz holds 1.86 electrons, and the two across it 1.78 each on average; Cl2's p orbital along the axis of Vzz holds 1.85 electrons, and the two across it 1.78 each on average; Cl3's p orbital along the axis of Vzz holds 1.87 electrons, and the two across it 1.79 each on average. These counts move charge from anions to cations, so they compare only between sites with like neighbours, and to about 0.03 electron. In our tests an imbalance of under 0.2 electron followed the gradient poorly.", "Where the asymmetry is near 1, Vzz's sign and axis say little.", "The remaining notes are on the crystal's structure and ground state.", "The crystal's relaxation moved far from the starting structure.", "The crystal's relaxation began in space group R3 with 10 atoms in the primitive cell, and didn't keep that symmetry.", "The ground state's moments on plutonium are the spins alone, without the orbital moments that spin–orbit coupling brings. The real moments on plutonium, and their order, may be quite different, or they may vanish.", "The magnetic order is undecided, since the lowest states are too close to rank with confidence. The spins lie 7.4 Å or more apart and hardly couple, so they would be paramagnetic at all but the lowest temperatures.", "The electrons with a U may settle in several states, and this is the lowest that a search found in this cell. An order of f orbitals can distort a crystal far more here than it really does."]}, "run_times": {"this_property": ["r²SCAN+U single point with electric field gradients (10 atoms, 120 k-points, spin-polarised): 1.9 min on 16 vCPUs (Intel Xeon).", "r²SCAN+U single point (10 atoms, 120 k-points, spin-polarised): 1.9 min on 16 vCPUs (Intel Xeon).", "Together these used 60 vCPU-minutes."]}}